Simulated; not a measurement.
{"material": "amorphous Zr₀.₈Dy₀.₂O₁.₉ on GaN", "family": "amorphous insulators on GaN and silicon carbide", "design": {"channel": "GaN", "host": "Zr", "guest": "Dy", "share": 0.2, "nitrogen": 0}, "what": "one cell of amorphous Zr₀.₈Dy₀.₂O₁.₉", "formula": "Dy6Zr24O57", "method": "Quenched from the melt with the learned potential PET-MAD, which also gave the vibrations, and relaxed with its cell in r²SCAN (our DFT code). The gap with vibrations is from one snapshot, so its difference from the gap at rest is noisy. A gap is at Γ. It passes over one filled level for every 20 anions, and up to as many empty ones that are spread over fewer than ten atoms. The optical permittivity is from r²SCAN in VASP.", "check_against_measurements": {"summary": "Barriers for holes were compared with 18 photoemission values from three groups, mostly of simple oxides on GaN. A change of insulator within one group's values was 0.63 eV off, against 1.03 eV for predicting no change, but among the metal oxides alone it was hardly better than predicting no change. Barriers for electrons failed the same check (1.6 eV off, no better than no change), and oxynitrides, the interface's own dipole and the other properties are unchecked.", "properties": {"barrier for holes": {"bar": "missed, with an error in a change of 0.63 eV, where 0.5 was allowed and predicting no change gives 1.03", "least_change_taken_as_resolved": "0.65 eV"}}, "failed": {"barrier for electrons": "an error in a change of 1.63 eV, against a bar of 0.50 and 1.60 for predicting no change"}}, "known_limit": "Against 12 measured cases on GaN and SiC, ten of this method's conduction edges were within about 0.8 eV, as often high as low. MgO's was about 3 eV too low, and that of an oxide of Al and Ti 1.5 eV too high. So a change in the barrier for electrons between insulators was no better than predicting none. Where our DFT code holds a lanthanide's 4f shell in the core, it uses pslibrary's PAW files with an added f projector. That projector was set by agreement with VASP, so a repeat in VASP isn't wholly independent.", "caveats": ["The learned potential treated Dy as Y. DFT has Dy with its 4f shell in the core, so the edges leave out any 4f levels.", "By our own rule, a cell is partly crystallised if its cations' strongest Bragg peak is over half a perfect crystal's. Glassy ones have 0.15 to 0.4 of it, and some lie between.", "The hybrid's gaps of these glasses can miss those of real films by about 2 eV either way. Silica's is 9.9 eV against a measured 8.9 (Afanas'ev and Stesmans, 2000), and MgO's barriers on GaN are 2.3 eV for holes and 0.1 for electrons, against a measured 1.2 and 2.8 (Supardan and colleagues, 2019)."], "quench_ps": 13.8, "partly_crystallised": false, "density_g_cm3": 6.141, "optical_permittivity_zz": 4.597, "gap_ev": {"r2scan": 4.038, "hse06": 5.109, "dielectric_dependent_pbe0": 5.568, "dielectric_dependent_pbe0_with_vibrations": 5.207}, "cations": {"Dy": {"anions_around": 7.333, "median_bond_angstrom": 2.323}, "Zr": {"anions_around": 6.833, "median_bond_angstrom": 2.132}}, "largest_force_left_ev_angstrom": 0.039, "structure_from_learned_potential": {"lattice_angstrom": [[10.395, 0.0, 0.0], [0.0, 10.395, 0.0], [0.0, 0.0, 10.395]], "sites_fractional": [["Zr", 0.3446, 0.7437, 0.6961], ["O", 0.1487, 0.4789, 0.0639], ["Zr", 0.561, 0.1936, 0.2559], ["Zr", 0.4837, 0.2315, 0.9443], ["O", 0.6419, 0.5312, 0.5367], ["Dy", 0.2466, 0.009, 0.8412], ["Zr", 0.7843, 0.4199, 0.4528], ["O", 0.6024, 0.7883, 0.1034], ["O", 0.5194, 0.0461, 0.5384], ["Dy", 0.8952, 0.9025, 0.9081], ["Zr", 0.8872, 0.1786, 0.7177], ["O", 0.7027, 0.5986, 0.772], ["Zr", 0.0252, 0.8475, 0.2471], ["O", 0.3837, 0.1709, 0.3538], ["O", 0.0669, 0.8388, 0.0486], ["O", 0.4192, 0.3226, 0.567], ["O", 0.3639, 0.5609, 0.3175], ["O", 0.8608, 0.4945, 0.285], ["O", 0.7736, 0.3091, 0.6169], ["Zr", 0.5953, 0.7143, 0.9005], ["O", 0.2134, 0.3944, 0.7038], ["Dy", 0.2381, 0.1483, 0.167], ["O", 0.8322, 0.4298, 0.0284], ["O", 0.4242, 0.6154, 0.8269], ["O", 0.8628, 0.1269, 0.9014], ["Zr", 0.5228, 0.6285, 0.421], ["Zr", 0.0492, 0.439, 0.2585], ["O", 0.8532, 0.9827, 0.1046], ["O", 0.1045, 0.6494, 0.2526], ["O", 0.6302, 0.2939, 0.4131], ["O", 0.9067, 0.9305, 0.3856], ["Zr", 0.7436, 0.7051, 0.6086], ["O", 0.196, 0.113, 0.5006], ["O", 0.7001, 0.0962, 0.7071], ["Zr", 0.1608, 0.6842, 0.9964], ["Zr", 0.9485, 0.1343, 0.3597], ["O", 0.9787, 0.2676, 0.1765], ["Zr", 0.5907, 0.2265, 0.6], ["O", 0.2009, 0.3191, 0.2867], ["O", 0.6405, 0.2021, 0.0606], ["O", 0.5451, 0.0031, 0.2406], ["O", 0.4337, 0.2965, 0.1364], ["O", 0.8847, 0.8101, 0.6784], ["O", 0.6926, 0.8834, 0.8531], ["O", 0.1494, 0.8476, 0.4088], ["Zr", 0.4136, 0.4464, 0.7276], ["Dy", 0.4255, 0.5121, 0.1234], ["O", 0.5538, 0.7773, 0.6669], ["Zr", 0.756, 0.5916, 0.1423], ["O", 0.1442, 0.4834, 0.4583], ["O", 0.8569, 0.7423, 0.2167], ["O", 0.333, 0.7113, 0.0805], ["O", 0.3815, 0.0659, 0.024], ["O", 0.1559, 0.693, 0.6083], ["O", 0.3081, 0.9468, 0.2411], ["O", 0.3516, 0.3824, 0.9124], ["Zr", 0.1477, 0.3655, 0.9014], ["O", 0.1665, 0.1892, 0.9579], ["O", 0.9628, 0.3226, 0.4255], ["Dy", 0.7268, 0.9012, 0.2682], ["O", 0.9733, 0.3541, 0.7819], ["O", 0.2109, 0.7867, 0.8419], ["O", 0.0443, 0.015, 0.7726], ["Zr", 0.4334, 0.8911, 0.1043], ["O", 0.5629, 0.332, 0.7815], ["O", 0.4476, 0.8648, 0.8831], ["O", 0.6055, 0.5426, 0.2641], ["O", 0.9401, 0.1001, 0.5542], ["Zr", 0.5565, 0.965, 0.7335], ["Zr", 0.8349, 0.1755, 0.0808], ["O", 0.7682, 0.1387, 0.2793], ["O", 0.0535, 0.5719, 0.8438], ["Zr", 0.2283, 0.6655, 0.4107], ["Zr", 0.2557, 0.2896, 0.468], ["Zr", 0.3479, 0.9846, 0.4395], ["O", 0.5998, 0.5519, 0.0128], ["Dy", 0.0407, 0.9139, 0.584], ["O", 0.4377, 0.1166, 0.7889], ["O", 0.3935, 0.786, 0.4421], ["O", 0.0746, 0.0444, 0.2446], ["O", 0.8888, 0.5545, 0.5803], ["Zr", 0.8526, 0.5168, 0.8653], ["O", 0.3089, 0.9303, 0.6455], ["O", 0.3796, 0.582, 0.5787], ["O", 0.8305, 0.6816, 0.9672], ["Zr", 0.0696, 0.5233, 0.6403], ["O", 0.6722, 0.7618, 0.4315]]}, "structure_after_r2scan": {"lattice_angstrom": [[10.193, -0.202, -0.339], [-0.202, 10.721, -0.03], [-0.339, -0.03, 10.102]], "sites_fractional": [["Zr", 0.3228, 0.7413, 0.69], ["O", 0.1687, 0.4744, 0.0563], ["Zr", 0.5595, 0.1757, 0.2586], ["Zr", 0.4875, 0.2315, 0.9417], ["O", 0.608, 0.5294, 0.584], ["Dy", 0.2482, 0.0073, 0.8396], ["Zr", 0.7441, 0.4392, 0.4763], ["O", 0.5958, 0.8062, 0.1101], ["O", 0.5175, 0.0381, 0.5405], ["Dy", 0.915, 0.9041, 0.8887], ["Zr", 0.8917, 0.1767, 0.724], ["O", 0.7088, 0.6033, 0.8233], ["Zr", 0.03, 0.8737, 0.2171], ["O", 0.3734, 0.1612, 0.3483], ["O", 0.1009, 0.8832, 0.0236], ["O", 0.4142, 0.3164, 0.5654], ["O", 0.3659, 0.571, 0.3063], ["O", 0.8742, 0.4903, 0.337], ["O", 0.7689, 0.3014, 0.6171], ["Zr", 0.575, 0.7151, 0.9271], ["O", 0.2198, 0.3963, 0.6789], ["Dy", 0.2358, 0.1486, 0.1562], ["O", 0.8821, 0.4836, 0.0657], ["O", 0.4193, 0.6197, 0.8218], ["O", 0.8884, 0.1191, 0.9149], ["Zr", 0.5121, 0.6415, 0.44], ["Zr", 0.0396, 0.4385, 0.225], ["O", 0.8454, 0.9456, 0.0992], ["O", 0.1073, 0.679, 0.202], ["O", 0.621, 0.2853, 0.4137], ["O", 0.9282, 0.9392, 0.3742], ["Zr", 0.7336, 0.7163, 0.6543], ["O", 0.1652, 0.1035, 0.4697], ["O", 0.6973, 0.0938, 0.7327], ["Zr", 0.146, 0.6933, 0.9827], ["Zr", 0.9559, 0.1442, 0.3858], ["O", 0.9295, 0.281, 0.2152], ["Zr", 0.5821, 0.215, 0.6103], ["O", 0.1864, 0.3157, 0.2735], ["O", 0.6483, 0.1874, 0.0621], ["O", 0.5243, 0.9854, 0.2681], ["O", 0.4405, 0.293, 0.1355], ["O", 0.8969, 0.8127, 0.6791], ["O", 0.6981, 0.8454, 0.8281], ["O", 0.1518, 0.8534, 0.3959], ["Zr", 0.4372, 0.456, 0.712], ["Dy", 0.4037, 0.4996, 0.1168], ["O", 0.5305, 0.7768, 0.6457], ["Zr", 0.7625, 0.5817, 0.1883], ["O", 0.1307, 0.5008, 0.4122], ["O", 0.8555, 0.7392, 0.2229], ["O", 0.3411, 0.7099, 0.0627], ["O", 0.3913, 0.0644, 0.0287], ["O", 0.1395, 0.6865, 0.5783], ["O", 0.2693, 0.9509, 0.221], ["O", 0.3752, 0.393, 0.9015], ["Zr", 0.1687, 0.3717, 0.8802], ["O", 0.1931, 0.1992, 0.9402], ["O", 0.0266, 0.3046, 0.506], ["Dy", 0.7252, 0.8931, 0.2877], ["O", 0.9712, 0.3497, 0.8069], ["O", 0.1962, 0.7948, 0.8234], ["O", 0.0482, 0.0297, 0.7572], ["Zr", 0.4177, 0.8907, 0.1086], ["O", 0.5731, 0.3294, 0.7839], ["O", 0.4458, 0.8698, 0.8803], ["O", 0.6251, 0.5294, 0.3219], ["O", 0.8952, 0.0798, 0.5563], ["Zr", 0.5505, 0.9581, 0.7301], ["Zr", 0.844, 0.1344, 0.0987], ["O", 0.7606, 0.1087, 0.2907], ["O", 0.092, 0.5578, 0.8181], ["Zr", 0.2183, 0.6754, 0.3799], ["Zr", 0.2317, 0.2853, 0.4678], ["Zr", 0.3385, 0.9789, 0.4234], ["O", 0.5987, 0.5641, 0.0529], ["Dy", 0.0413, 0.913, 0.57], ["O", 0.4395, 0.1138, 0.781], ["O", 0.3933, 0.7929, 0.4061], ["O", 0.0366, 0.0775, 0.2068], ["O", 0.8721, 0.5472, 0.6267], ["Zr", 0.886, 0.5282, 0.8682], ["O", 0.2988, 0.9252, 0.6313], ["O", 0.361, 0.5882, 0.5658], ["O", 0.9407, 0.6959, 0.9407], ["Zr", 0.0647, 0.5071, 0.6039], ["O", 0.6885, 0.7508, 0.454]]}, "run_times": ["r²SCAN and HSE06 on the channel's crystal in our DFT code (4 atoms): 11 s on 16 vCPUs (Intel Xeon).", "melt, quench and vibrations of the glass with PET-MAD, 6 runs (87 atoms): 857 to 2,019 s each on 4 vCPUs (AMD EPYC, Intel Xeon).", "r²SCAN relaxation of the glass in our DFT code, 6 runs (87 atoms): 115 to 360 s each on 16 vCPUs (AMD EPYC, Intel Xeon).", "levels of the glass in our DFT code, once with HSE06 and twice with dielectric-dependent PBE0, 6 runs (87 atoms): 137 to 393 s each on 16 vCPUs (AMD EPYC, Intel Xeon).", "melt and quench of the insulator on the channel with PET-MAD, 10 runs (293 atoms): 800 to 1,770 s each on 16 vCPUs (AMD EPYC, Intel Xeon).", "r²SCAN relaxation of the stack in our DFT code, 10 runs (383 atoms): 361 to 1,675 s each on 16 vCPUs (AMD EPYC, Intel Xeon)."]}